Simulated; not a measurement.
{"formula": "SrIrO4", "space_group": "Pbcm", "property": "band gap", "method": {"name": "HSE06, without phonons or spin–orbit coupling", "program": "dft", "known_error": "In our one test on a magnet of a 4d or 5d metal HSE06's gap was about 2 eV wider than the measured one, and in 44 magnetic insulators of 3d metals it missed by 0.7 eV on average."}, "notes": ["Whether the gap is direct is judged in the zone of the magnetic cell, which is twice as large as the crystal's primitive cell and folds its bands.", "HSE06 with spin–orbit coupling isn't set up here for magnets.", "Spin–orbit coupling, which is left out, may change this gap.", "An atomic sphere holds only a third to three quarters of a 4d or 5d ion's spin.", "The remaining notes are on the crystal's structure and ground state.", "A non-collinear magnetic order, of which none was calculated, may be lower.", "The ground state's band edges weren't searched for again with spin–orbit coupling, so its gap with that may be too wide. The ground state's two gaps alone don't show whether spin–orbit coupling has inverted the bands.", "Without a U, r²SCAN can turn an insulating oxide or halide with moments into a metal.", "The magnetic orders were compared without spin–orbit coupling, which is strong on Ir, and can change which is lowest.", "r²SCAN can give a metal moments that are too large, or that the real one lacks, and can choose the wrong order."], "caution": "Some of these results are doubtful; see the notes after them.", "values": {"band_gap_eV": 1.2, "gap_type": "direct", "least_direct_gap_eV": 1.2, "band_gap_with_spin_orbit_eV": null, "sizes_of_the_largest_moments_within_atomic_spheres_μB": {"Ir": 1, "O": 0.41}}, "structure": {"cell": {"a": 5.573, "b": 7.346, "c": 7.357}, "sites": [["Sr", "4d", 0.4783, 0.1868, 0.25], ["Ir", "4a", 0, 0, 0], ["O", "4c", 0.1391, 0.25, 0], ["O", "4d", 0.1157, 0.5266, 0.25], ["O", "8e", 0.3032, 0.5806, 0.5684]], "relaxed_in": "r²SCAN", "starting_structure": "a guess, made by putting other elements into another crystal's structure, and relaxing or resizing it with learned potentials"}, "ground_state": {"method": "r²SCAN", "program": "dft", "energy_above_hull_meV_per_atom": 13, "band_gap_eV": 0.0, "band_gap_with_spin_orbit_eV": 0.12, "magnetic_order": "antiferromagnetic"}, "notes_on_the_results": {"notes": ["HSE06 can hold up moments and open a false gap in a compound of a 4d or 5d metal that is really a metal, as many ruthenates and molybdates are.", "The structure was relaxed as a metal's, since r²SCAN leaves it no gap.", "The remaining notes are on the crystal's structure and ground state.", "Against the structure on which the magnetic orders were first compared, the lowest one's relaxation strains the crystal by up to 1.5%."]}, "run_times": {"this_property": ["HSE06 single point with band energies, 2 runs (48 atoms, 24 k-points, bands at 4 k-points, spin-polarised): 96 s to 1.7 min each on 32 vCPUs (AMD EPYC)."]}}